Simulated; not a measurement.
{"formula": "Pd2PtSb", "space_group": "F-43m", "property": "relaxed structure and formation energy", "method": {"name": "r²SCAN", "program": "our DFT code", "known_error": "On compounds other than oxides and halides in our tests, it missed measured formation enthalpies by 0.06 eV per atom and volumes by 1.6% on average. Its competing phases and elements may have used any of our builds. Put on one zero, their energies agreed within 0.13 meV per atom in nine of ten, but about one magnetic run in fifty ended in another state."}, "notes": ["A learned potential took the relaxation's first steps, and DFT finished it. No distortion of lower symmetry was looked for, except any that an order of spins or orbitals brings, so the crystal may be unstable against one.", "The values with spin–orbit coupling rest on a further run, with no atom moved. All the others leave it out. In our tests on six compounds, our DFT code and VASP differed by 0.01 eV per atom on average in the coupling's effect on the formation energy.", "The hull is built from a list of measured and predicted phases of these elements, in the same method. Most of those were relaxed by a learned potential and then loosely by DFT, which in a few left the potential's cell as it was.", "In our tests the cohesive energies of 22 transition metals missed by 0.4 eV per atom on average, and a compound carries its elements' errors in proportion.", "The states at the Fermi level are averaged over about 0.1 eV.", "A label such as Pd1 counts that element's sites, in the structure's order.", "The formation energy is relative to fcc Pd (ferromagnetic in r²SCAN, unlike the real metal; the moments lower that metal by about 10 meV per Pd atom), fcc Pt and rhombohedral Sb.", "Our list of phases has no other structure of this formula, so none was compared."], "structure": {"cell": {"a": 6.404}, "sites": [["Pd", "4a", 0, 0, 0], ["Pd", "4c", 0.25, 0.25, 0.25], ["Pt", "4b", 0.5, 0.5, 0.5], ["Sb", "4d", 0.75, 0.75, 0.75]], "relaxed_in": "r²SCAN", "before_relaxation": {"source": "a calculated one from the Open Quantum Materials Database", "space_group": "F-43m", "cell": {"a": 6.451}, "sites": [["Pd", "4a", 0, 0, 0], ["Pd", "4c", 0.25, 0.25, 0.25], ["Pt", "4b", 0.5, 0.5, 0.5], ["Sb", "4d", 0.75, 0.75, 0.75]]}}, "values": {"formation_energy_eV_per_atom": -0.298, "energy_above_hull_meV_per_atom": 78, "cohesive_energy_eV_per_atom": 4.4, "band_gap_eV": 0.0, "states_at_fermi_level_per_eV_per_atom": 0.5, "unenhanced_sommerfeld_coefficient_mJ_per_K2_per_mol_of_atoms": 1.18, "density_g_per_cm3": 13.4, "volume_Å3_per_atom": 16.41, "magnetic_order": "none", "formation_energy_with_spin_orbit_eV_per_atom": -0.273, "band_gap_with_spin_orbit_eV": 0.0, "states_at_fermi_level_with_spin_orbit_per_eV_per_atom": 0.51, "dimensions_of_bonding": 3, "is_polar": false, "nearest_neighbours_Å": {"Pd–Pd": 2.77, "Pd–Pt": 2.77, "Pd–Sb": 2.77}, "neighbours": {"Pd1": "4 Pd at 2.77 Å, 4 Sb at 2.77 Å and 6 Pt at 3.20 Å", "Pd2": "4 Pd at 2.77 Å, 4 Pt at 2.77 Å and 6 Sb at 3.20 Å", "Pt": "10 Pd (4 at 2.77 and 6 at 3.20 Å) and 4 Sb at 2.77 Å", "Sb": "10 Pd (4 at 2.77 and 6 at 3.20 Å) and 4 Pt at 2.77 Å"}, "lowest_mixture_of_other_formulas": [{"formula": "Pd8Sb3", "space_group": "R-3c", "share_of_atoms": 0.688, "formation_energy_eV_per_atom": -0.45, "structure_is_from": "the Materials Project"}, {"formula": "Pt5Sb2", "space_group": "Cmcm", "share_of_atoms": 0.219, "formation_energy_eV_per_atom": -0.302, "structure_is_by_analogy": true}, {"formula": "Pt", "share_of_atoms": 0.094}], "energy_above_that_mixture_meV_per_atom": 78}, "notes_on_the_results": {"notes": ["No lower state came from starting with parallel or opposed spins."]}, "run_times": {"relaxation_and_ground_state": ["The learned potential PET-MAD, first guess at the structure, which DFT may not use (4 atoms): 12 s on 4 vCPUs (AMD EPYC).", "Our DFT code, r²SCAN single point, 7 runs: from 3 s (4 atoms, 5×5×5 k-mesh, spin-polarised) to 9 s (8 atoms, 256 k-points, spin-polarised, light settings) on 4 vCPUs, summing to 38 s.", "Our DFT code, r²SCAN relaxation, 2 runs (4 atoms): 5 s (8×8×8 k-mesh, 5 steps) and 8 s (15×15×15 k-mesh, 4 steps) on 4 vCPUs (AMD EPYC).", "Our DFT code, r²SCAN single point with band energies (4 atoms, 9×9×9 k-mesh, bands at 132 k-points): 6 s on 4 vCPUs (AMD EPYC).", "Our DFT code, r²SCAN single point with density of states (4 atoms, 13×13×13 k-mesh): 7 s on 4 vCPUs (AMD EPYC).", "Our DFT code, r²SCAN+SOC single point with density of states (4 atoms, 13×13×13 k-mesh): 10 s on 16 vCPUs (AMD EPYC).", "Together these used 7.7 vCPU-minutes."]}}